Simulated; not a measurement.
{"formula": "HgS", "space_group": "F-43m", "property": "quasiparticle band gap", "method": {"name": "G₀W₀ from HSE06, without phonons or spin–orbit coupling", "program": "dft", "known_error": "In our tests on six crystals whose gaps in r²SCAN are too narrow to start from, G₀W₀ from HSE06 without spin–orbit coupling was 0.1 to 0.5 eV wider than the measured gap."}, "notes": ["Those differ slightly, which adds to the error of any difference between the runs, and can by itself fail a check.", "Spin–orbit coupling on Hg can narrow the gap by tenths of an eV or more where its p or d states form a band edge, above all a degenerate one.", "The DFT code gives the quasiparticle levels, and our own scripts extrapolate them in plane waves and k-points and interpolate them onto a denser mesh of k-points.", "The remaining notes are on the crystal's structure and ground state.", "A real form can lie above another if it is made at high pressure or temperature. DFT can also misrank two forms, as r²SCAN puts rutile above anatase, and hcp Co above bcc."], "caution": "The crystal's structure or ground state is in some doubt; see the notes after the results.", "structure": {"cell": {"a": 5.895}, "sites": [["Hg", "4a", 0, 0, 0], ["S", "4c", 0.25, 0.25, 0.25]], "relaxed_in": "r²SCAN+rVV10", "starting_structure": "a measured one from the Crystallography Open Database"}, "values": {"band_gap_eV": 0.48, "gap_type": "direct", "valence_top_at": "Γ", "conduction_bottom_at": "Γ", "least_direct_gap_eV": 0.48, "numerical_error_eV": 0.06, "quasiparticle_weight_at_valence_top": 0.71, "quasiparticle_weight_at_conduction_bottom": 0.75, "gap_between_the_same_states_in_HSE06_eV": 0.39, "gap_between_the_same_states_with_bare_exchange_eV": 5.4, "band_gap_with_spin_orbit_eV": null}, "measured": ["Measured on HgS (F-43m): optical gap 0.54 eV (film, absorption edge from transmission and reflection)."], "ground_state": {"method": "r²SCAN+rVV10", "program": "dft", "energy_above_hull_meV_per_atom": 42, "band_gap_eV": 0.0, "band_gap_with_spin_orbit_eV": 0.0, "magnetic_order": "none"}, "notes_on_the_results": {"notes": ["On 343 k-points, with the screening and the empty bands cut off at 100 eV, G₀W₀'s gap is an unconverged 0.27 eV. Extrapolating the mesh, from 125 and 343 points, changes that by +0.04 eV. Extrapolating the basis, by runs with harder PAW files and cutoffs of up to 600 eV on a coarser mesh, changes it by +0.17 eV. The numerical error is about ±0.06 eV, mostly from the basis.", "The gap with spin–orbit coupling isn't given. The coupling's effect is taken from r²SCAN's band edges, and without a hybrid the crystal has hardly any gap.", "The remaining notes are on the crystal's structure and ground state.", "The crystal lies 42 meV per atom above another structure of this formula, a measured one (COD 9012082) in space group P3_221.", "The ground state's bands, in r²SCAN+rVV10, touch or overlap only slightly, and that functional can close a real gap."]}, "run_times": {"this_property": ["G₀W₀@HSE06 quasiparticle energies with their ground state, 2 runs (2 atoms, 129 bands, 100 eV screening cutoff): 18 s (5×5×5 k-mesh) and 37 s (7×7×7 k-mesh) on 4 vCPUs (AMD EPYC).", "G₀W₀@HSE06 quasiparticle energies with their ground state, 3 runs (2 atoms, 2×2×2 k-mesh): from 7 s (501 bands, 260 eV screening cutoff) to 13 s (1,722 bands, 600 eV screening cutoff) on 16 vCPUs (AMD EPYC), summing to 27 s.", "G₀W₀@HSE06 quasiparticle energies with their ground state (2 atoms, 2×2×2 k-mesh, 129 bands, 100 eV screening cutoff): 9 s on 4 vCPUs (AMD EPYC).", "r²SCAN+rVV10 single point with band energies (2 atoms, 1,024 k-points, bands at 28 k-points): 5 s on 4 vCPUs (AMD EPYC).", "r²SCAN single point, 2 runs (2 atoms): 3 s (6×6×6 k-mesh) and 6 s (16×16×16 k-mesh) on 4 vCPUs (AMD EPYC).", "r²SCAN single point with band energies, 3 runs (2 atoms, 1,024 k-points): from 3 s (bands at 2 k-points) to 8 s (bands at 413 k-points) on 4 vCPUs (AMD EPYC), summing to 17 s.", "Together these used 14 vCPU-minutes."]}}